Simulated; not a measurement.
{"formula": "PtCu3", "space_group": "Pm-3m", "property": "a structure, formation energy and energy above competing phases from up to four learned potentials", "method": {"name": "a look by learned potentials, starting from the crystal as relaxed in r²SCAN", "program": "UPET 0.3.1; MACE 0.3.16; ASE 3.30", "run_in": "the learned potential PET-MAD", "as_run": ["Learned potentials relaxed the crystal again, with its symmetry kept, so the structure and all values here come from their relaxations and not from DFT's. They give no moments and no gap. This is PET-MAD's structure."], "in_general": "Up to four learned potentials, and not DFT, relax the crystal, its elements and its likeliest competing phases: PET-MAD 1.6 and PET-OMATPES, which learned r²SCAN, and PET-OMat and MACE-MPA-0, which learned PBE. The first that suits it gives the values. None has dispersion or tells magnetic orders apart. For nine in ten dense, nonmagnetic crystals, volume was within 1% of r²SCAN's, and energy above competing phases within 25 meV per atom. ASE relaxes each structure, and our own scripts compare their energies. A gas is taken as a solid, with a fixed correction to r²SCAN's gas in the potentials that learned that functional."}, "notes": ["potential | learned from | space group | volume (Å³ per atom) | formation energy (eV per atom) | height above the lowest mixture (meV per atom) | height above the formula's lowest other listed structure (meV per atom)", "Fixed settings of the potentials' relaxations of a crystal and its competing phases, unless a run says otherwise: BFGS moves the atoms and the cell together, in steps of up to 0.15 Å, until the forces are under 0.003 eV/Å or ten energies in a row lie within 0.04 meV per atom. It stops after 300 steps, or fewer in a cell of over 20 atoms, and has then settled only if its energy moved by under 2 meV per atom in the last fifth of those steps."], "structure": {"cell": {"a": 3.684}, "sites": [["Pt", "1a", 0, 0, 0], ["Cu", "3c", 0, 0.5, 0.5]], "relaxed_in": "r²SCAN", "starting_structure": "a calculated one from the Materials Project"}, "values": {"volume_in_a_learned_potential_at_its_own_relaxed_structure_in_Å³_per_atom": 12.51, "formation_energy_in_a_learned_potential_at_its_own_relaxed_structures_in_eV_per_atom": -0.159, "energy_above_competing_phases_in_a_learned_potential_at_its_own_relaxed_structures_in_meV_per_atom": -28}, "notes_on_the_results": {"notes": ["Learned potentials relaxed the crystal again, with its symmetry kept, so the structure and all values here come from their relaxations and not from DFT's. They give no moments and no gap. This is PET-MAD's structure.", "Relaxed PtCu₃: space group Pm-3m, 4 atoms in the primitive cell, 12.51 Å³ per atom, 12.80 g/cm³", "{\"group\": \"Pm-3m\", \"cell\": {\"a\": 3.685}, \"sites\": [[\"Pt\", \"1a\", 0, 0, 0], [\"Cu\", \"3c\", 0, 0.5, 0.5]]}", "Neighbours: Pt has 12 Cu at 2.61 Å [cuboctahedron]. Cu has 4 Pt at 2.61 Å and 8 Cu at 2.61 Å [cuboctahedron]. The shortest Pt–Pt distance is 3.69 Å.", "PET-MAD | r²SCAN | Pm-3m | 12.51 | −0.159 | −28 | −7", "PET-OMATPES | r²SCAN | Pm-3m | 12.48 | −0.165 | −26 | −6", "PET-OMat | PBE | Pm-3m | 12.83 | −0.145 | −22 | −5", "MACE-MPA-0 | PBE | Pm-3m | 12.98 | −0.139 | −18 | −2", "Each potential's energies are on its own scale. It relaxed the elements too, and the listed phases that were likeliest to compete: 10 compounds of other formulas and one other structure of this formula. In PET-MAD the energy above these competing phases is −28 meV per atom, which is the height above the mixture.", "In PET-MAD, PET-OMATPES and PET-OMat, the lowest mixture is 71% Pt₃Cu₇ (from Alexandria, space group C2/m) and 29% PtCu₇ (from Alexandria, space group Fm-3m), by atoms. In MACE-MPA-0, it is 85% Pt₃Cu₈ (from Alexandria, space group C2/m) and 15% PtCu₇ (from Alexandria, space group Fm-3m), by atoms. In each potential, the formula's lowest other listed structure is PtCu₃ (structure by analogy, space group P4/mmm).", "Relaxing the crystal took 2 steps in PET-MAD, 2 steps in PET-OMATPES (from PET-MAD's result), 2 steps in PET-OMat and 3 steps in MACE-MPA-0."]}, "run_times": {"this_calculation": ["The learned potentials MACE-MPA-0, PET-MAD, PET-OMat and PET-OMATPES, relaxation in each, 16 runs: from 15 s (4 atoms) to 49 s (20 atoms) on 4 vCPUs (AMD EPYC), summing to 9.3 min."]}}